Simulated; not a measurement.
{"title": "Si₂H₆(g) + Cl* → SiH₃* + SiH₃Cl(g), at a surface Ge atom next to Ge on Cl-covered Si(001)-2×1", "sort": "exchange with a surface group", "process": "epitaxy on Si from the vapour, or its doping, pretreatment or contamination", "equation": "Si₂H₆(g) + Cl* → SiH₃* + SiH₃Cl(g)", "surface": "Cl-covered Si(001)-2×1: rows of dimers, eight to a cell. Each dangling bond bears Cl. The site is the two atoms of one dimer (Ge and Ge), which each bear Cl. The step takes place at the first of those two atoms. In the equation, * marks a group on the surface.", "molecules": ["disilane"], "series": [{"series": "exchange with a surface group, as the reaction changes (crystal: Si; face: (001)-2×1; cover of the other sites: Cl; at a surface Ge atom next to Ge)", "what_changes": "the reaction", "here": "Si₂H₆(g) + Cl* → SiH₃* + SiH₃Cl(g)"}, {"series": "exchange with a surface group, as the site's atoms change (reaction: Si₂H₆(g) + Cl* → SiH₃* + SiH₃Cl(g); crystal: Si; face: (001)-2×1; cover of the other sites: Cl)", "what_changes": "the site's atoms", "here": "at a surface Ge atom next to Ge"}], "method": {"slab": "The slab has 7 atomic layers, and was built at the bulk's r²SCAN+rVV10 lattice constants. Its lowest two layers are held, as is the underside's ending of H. The top's reconstruction and cover were chosen, and weren't tested against others. For this record DFT relaxed all but the 64 held atoms of the slab's 160 (Ge₂Si₁₁₀H₃₂Cl₁₆), in a periodic cell of 15.37 by 15.37 Å at 90° (2.36 nm²) that is 27.5 Å high.", "dft": "Plane-wave PAW DFT in our DFT code, with a cutoff of 510 eV (around which the plane waves fade out), the single k-point (0.25, 0.25), Gaussian smearing of 0.02 eV and a dipole correction. Each gas is one molecule in a box, at the same cutoff. Structures were converged on r²SCAN+rVV10's own forces, to 0.03 eV/Å unless a doubt says otherwise, by our optimiser, in which a learned potential only chooses the next point. Each energy is then a single point with a search for lower electronic states, magnetic ones included. The values in HSE06-D3(BJ), rev-vdW-DF2, RPBE and ωB97M-V are such single points on r²SCAN+rVV10's structures, and not those methods' own minima or saddles. RPBE has no dispersion term, so can put a state that dispersion binds, as it does a large adsorbed molecule, far too high. The values on a finer k-mesh are single points on the same structures. VASP 6.6.1 repeated r²SCAN+rVV10's single points, with its own PAW datasets and a cutoff of 600 eV.", "search": "Paths were searched with the potential PET-MAD (PET-MAD-S 1.6, learned from r²SCAN without spin), with D3(BJ) added. From 1 choice of reacting atoms it relaxed 98 poses with the bonds half made, tried to climb from 5 of them to saddles, and drove the bonds from 10 other starts, and found 10 paths, repeats included. One of the lowest paths was then tried in DFT. Each saddle has a negative curvature in DFT, and was followed down on both sides. A lower path, or another reaction altogether, may exist. Any barrier between the gas and the path's start wasn't searched for in DFT.", "zero_point_terms": "They are harmonic, from the vibrations of 13 atoms at and around the reacting bonds, with all the others held. Each is for r²SCAN+rVV10's own states, and needn't suit a method whose value is between others.", "warnings": "The optimiser's points go through the program's interface for dynamics, which can warn of a trajectory's energy whenever the search jumps to an unrelated structure. A real change of electronic state at a given structure shows against its single point, and is then listed as a doubt."}, "known_errors": ["This sort of step hasn't been checked against measurements. Where 17 of our saddles' energies from the gas were set against experiments, mostly for small molecules on silicon and metals, r²SCAN+rVV10 was off by 0.38 eV on average (70% of their mean size), and too low in 16. On the same structures the error was 0.30 eV (55%) in rev-vdW-DF2, 0.28 eV (51%) in RPBE.", "In 94 random steps of this kind, a second search with two to four times the tries found a path more than 0.1 eV lower, or one with no barrier, in 6, where barriers averaged 1.0 eV. Six slower ones hadn't ended, and neither search can find a mechanism that wasn't among its routes.", "On our structures, mostly of non-metals, VASP's single points repeated 133 of r²SCAN+rVV10's barriers to 0.008 eV on average (1% of their mean size), and 159 reaction energies to 0.012 eV (1%). A finer k-mesh moved such values by under 0.01 eV on average (under 1%), and by 0.17 eV at most.", "Energies are electronic ones, extrapolated to no smearing, with no zero-point, thermal or entropy terms and no spin–orbit coupling. They hold for this slab and coverage, and the slab's size wasn't varied for this case."], "doubts": ["Some of these results are doubtful; see the notes after them."], "reacting_bonds": {"site_and_mechanism": "the two bonds swap partners", "bonds_to_form": ["Si161–Ge11", "Si162–Cl159"], "bonds_to_break": ["Si161–Si162", "Ge11–Cl159"]}, "outcome": "Two saddles were found on the path.", "values": [{"quantity": "barrier", "definition": "The energy of saddle 2 less that of the path's start. It's the path's largest rise from a minimum to a later saddle.", "eV": {"r²SCAN+rVV10": 2.08, "HSE06-D3(BJ)": 2.08, "rev-vdW-DF2": 2.0, "RPBE": 2.9, "ωB97M-V": 2.13, "r²SCAN+rVV10 on a finer k-mesh": 2.08, "r²SCAN+rVV10 in VASP": 2.1}, "agreement": "The slab's 4 methods with dispersion span 0.13 eV, or 6% of r²SCAN+rVV10's value.", "zero_point_term_to_add_eV": {"r²SCAN+rVV10": -0.01}}, {"quantity": "saddle's energy from the gas", "definition": "The energy of saddle 2 less that of the reactants apart. It's negative where the saddle lies below the gas's level.", "eV": {"r²SCAN+rVV10": 1.87, "HSE06-D3(BJ)": 1.79, "rev-vdW-DF2": 1.78, "RPBE": 3.04, "ωB97M-V": 1.87, "r²SCAN+rVV10 on a finer k-mesh": 1.87, "r²SCAN+rVV10 in VASP": 1.88}, "agreement": "The slab's 4 methods with dispersion agree on the sign, and span 0.09 eV, or 5% of r²SCAN+rVV10's value. RPBE, without dispersion, has the same sign as r²SCAN+rVV10.", "zero_point_term_to_add_eV": {"r²SCAN+rVV10": 0.0}}, {"quantity": "reverse barrier", "definition": "The energy of saddle 2 less that of the path's end. It's the largest such rise on the way back from the path's end.", "eV": {"r²SCAN+rVV10": 2.45, "HSE06-D3(BJ)": 2.47, "rev-vdW-DF2": 2.28, "RPBE": 2.34, "ωB97M-V": 2.73, "r²SCAN+rVV10 on a finer k-mesh": 2.45, "r²SCAN+rVV10 in VASP": 2.47}, "agreement": "The slab's 4 methods with dispersion span 0.45 eV, or 18% of r²SCAN+rVV10's value.", "zero_point_term_to_add_eV": {"r²SCAN+rVV10": -0.09}}, {"quantity": "largest rise", "definition": "Each method's own largest rise from one state to a later one, between the reactants and the products, among the states that it calculated. In r²SCAN+rVV10 it's from the path's start to saddle 2.", "eV": {"r²SCAN+rVV10": 2.08, "HSE06-D3(BJ)": 2.08, "rev-vdW-DF2": 2.0, "RPBE": 3.04, "ωB97M-V": 2.13, "r²SCAN+rVV10 on a finer k-mesh": 2.08, "r²SCAN+rVV10 in VASP": 2.1}, "agreement": "The slab's 4 methods with dispersion span 0.13 eV, or 6% of r²SCAN+rVV10's value.", "zero_point_term_to_add_eV": {"r²SCAN+rVV10": -0.01}}, {"quantity": "adsorption energy", "definition": "The energy of the path's start less that of the reactants apart. It's negative where the gas binds, before it reacts. Only places near the reacting sites were searched.", "eV": {"r²SCAN+rVV10": -0.21, "HSE06-D3(BJ)": -0.29, "rev-vdW-DF2": -0.21, "RPBE": 0.14, "ωB97M-V": -0.26, "r²SCAN+rVV10 on a finer k-mesh": -0.21, "r²SCAN+rVV10 in VASP": -0.22}, "agreement": "The slab's 4 methods with dispersion agree on the sign, and span 0.08 eV, or 38% of r²SCAN+rVV10's value. RPBE, without dispersion, has the opposite sign to r²SCAN+rVV10.", "zero_point_term_to_add_eV": {"r²SCAN+rVV10": 0.02}}, {"quantity": "reaction energy", "definition": "The energy of the products apart less that of the reactants apart. It's negative where the step releases energy. The surface after was relaxed from this path's end, and may not be in its lowest form.", "eV": {"r²SCAN+rVV10": -0.71, "HSE06-D3(BJ)": -0.75, "rev-vdW-DF2": -0.68, "RPBE": -0.48, "ωB97M-V": -0.83, "r²SCAN+rVV10 on a finer k-mesh": -0.71, "r²SCAN+rVV10 in VASP": -0.72}, "agreement": "The slab's 4 methods with dispersion agree on the sign, and span 0.15 eV, or 21% of r²SCAN+rVV10's value. RPBE, without dispersion, has the same sign as r²SCAN+rVV10.", "zero_point_term_to_add_eV": {"r²SCAN+rVV10": 0.04}}, {"quantity": "reaction energy before anything leaves", "definition": "The energy of the path's end less that of the reactants apart.", "eV": {"r²SCAN+rVV10": -0.58, "HSE06-D3(BJ)": -0.68, "rev-vdW-DF2": -0.5, "RPBE": 0.7, "ωB97M-V": -0.86, "r²SCAN+rVV10 on a finer k-mesh": -0.58, "r²SCAN+rVV10 in VASP": -0.59}, "agreement": "The slab's 4 methods with dispersion agree on the sign, and span 0.36 eV, or 62% of r²SCAN+rVV10's value. RPBE, without dispersion, has the opposite sign to r²SCAN+rVV10.", "zero_point_term_to_add_eV": {"r²SCAN+rVV10": 0.09}}, {"quantity": "desorption energy of what leaves", "definition": "The energy of the products apart less that of the path's end. It includes the surface's relaxation afterwards, and no barrier to it was searched for.", "eV": {"r²SCAN+rVV10": -0.13, "HSE06-D3(BJ)": -0.07, "rev-vdW-DF2": -0.18, "RPBE": -1.18, "ωB97M-V": 0.03, "r²SCAN+rVV10 on a finer k-mesh": -0.13, "r²SCAN+rVV10 in VASP": -0.12}, "agreement": "The slab's 4 methods with dispersion lie on both sides of zero, and span 0.21 eV, or 162% of r²SCAN+rVV10's value. RPBE, without dispersion, has the same sign as r²SCAN+rVV10.", "zero_point_term_to_add_eV": {"r²SCAN+rVV10": -0.05}}], "rate_constants": {"about": "log₁₀ of rates in s⁻¹ over one saddle at one site, by harmonic transition-state theory. Each takes its method's energies, and r²SCAN+rVV10's quantum vibrations of the atoms that the zero-point terms cover, with those under 50 cm⁻¹ raised to that. The spread is that of the methods with dispersion. It isn't the whole error, since tunnelling, other paths, anharmonic motion and the other atoms' entropy are left out. None is given where a barrier is too low for the theory, or from a molecule that the method binds by under 3kT. They haven't been checked against measurements, and aren't rates of growth or etching.", "tables": [{"of": "From the gas over saddle 2. It's for a free site and an ideal gas at 1 Torr, and holds while adsorbed molecules mostly desorb again. None is given where they would mostly fill the site.", "rates": [{"celsius": 400, "log10_per_second": {"r²SCAN+rVV10": -12.9, "HSE06-D3(BJ)": -12.3, "rev-vdW-DF2": -12.2, "RPBE": -21.7, "ωB97M-V": -12.9}, "spread_in_decades": 0.7}, {"celsius": 600, "log10_per_second": {"r²SCAN+rVV10": -9.5, "HSE06-D3(BJ)": -9.0, "rev-vdW-DF2": -9.0, "RPBE": -16.3, "ωB97M-V": -9.5}, "spread_in_decades": 0.5}, {"celsius": 800, "log10_per_second": {"r²SCAN+rVV10": -7.4, "HSE06-D3(BJ)": -7.0, "rev-vdW-DF2": -7.0, "RPBE": -12.9, "ωB97M-V": -7.4}, "spread_in_decades": 0.4}, {"celsius": 1000, "log10_per_second": {"r²SCAN+rVV10": -5.9, "HSE06-D3(BJ)": -5.5, "rev-vdW-DF2": -5.5, "RPBE": -10.5, "ωB97M-V": -5.9}, "spread_in_decades": 0.4}]}, {"of": "From the path's start over saddle 2. The molecule can desorb instead, so this doesn't rank gases by how readily they react.", "rates": [{"celsius": 400, "log10_per_second": {"r²SCAN+rVV10": -4.6, "HSE06-D3(BJ)": -4.5, "rev-vdW-DF2": -3.9, "RPBE": null, "ωB97M-V": -4.9}, "spread_in_decades": 1.0}, {"celsius": 600, "log10_per_second": {"r²SCAN+rVV10": null, "HSE06-D3(BJ)": -1.0, "rev-vdW-DF2": null, "RPBE": null, "ωB97M-V": -1.3}}]}]}, "states": {"about": "All of these are r²SCAN+rVV10's, unless a key names another method. An atom's number is its place in the cell, and a bonded neighbour is any atom within about 1.3 times the sum of the covalent radii, which at a saddle can be a mere contact. Energies count from the surface before the step, with any arriving gas far away. An imaginary wavenumber is from DFT's curvature along a direction that the optimiser's model gave, so its size is a lower limit. Stiff vibrations are the harmonic ones above 1300 cm⁻¹, of the atoms around the reacting bonds alone. Bader's charges are left out where their basins were doubtful, and on a slab with covalent bonds between like atoms, where their signs can mislead. Löwdin's are on another scale, and are too positive by the electrons that their orbitals miss, as their mean shows. A slab's gap and edges are those of the whole thin slab at its k-points, surface states and underside included, so they aren't the material's own. Those points omit Γ, so they can overstate even the slab's gap, and serve only to compare states. Where a molecule has no bound empty level, its LUMO is a state of its box. The dipole is the whole cell's, and is positive where its positive end is on top.", "in_order": [{"state": "the surface before the step", "is": "a minimum", "lengths_Å": {"Ge11–Cl159": 2.16}, "bonded_neighbours_Å": {"Ge11": "Cl159 2.16, Si23 2.40, Si27 2.40, Ge12 2.50", "Cl159": "Ge11 2.16"}, "loewdin_charges_e": {"Ge11": 0.28, "Cl159": -0.21, "mean of all atoms": 0.04}, "gap_eV": {"r²SCAN+rVV10": 1.85, "HSE06-D3(BJ)": 2.32}, "band_edges_from_the_vacuum_eV": {"r²SCAN+rVV10": {"highest_filled": -6.45, "lowest_empty": -4.6}, "HSE06-D3(BJ)": {"highest_filled": -6.78, "lowest_empty": -4.47}}, "dipole_e_Å": -1.29}, {"state": "the arriving gas", "is": "a molecule of Si₂H₆", "lengths_Å": {"Si161–Si162": 2.34}, "stiff_vibrations_per_cm": [2209, 2214, 2215, 2216, 2224, 2225], "bonded_neighbours_Å": {"Si161": "H166 1.48, H167 1.48, H168 1.48, Si162 2.34", "Si162": "H165 1.48, H164 1.48, H163 1.48, Si161 2.34"}, "loewdin_charges_e": {"Si161": 0.4, "Si162": 0.4, "mean of all atoms": 0.05}, "homo_lumo_gap_eV": {"r²SCAN+rVV10": 7.19, "HSE06-D3(BJ)": 7.45}}, {"state": "the path's start", "is": "a minimum", "energy_eV": -0.21, "lengths_Å": {"Si161–Ge11": 5.43, "Si162–Cl159": 3.84, "Si161–Si162": 2.34, "Ge11–Cl159": 2.16}, "stiff_vibrations_per_cm": [2201, 2206, 2208, 2212, 2218, 2243], "bonded_neighbours_Å": {"Ge11": "Cl159 2.16, Si27 2.39, Si23 2.39, Ge12 2.50", "Cl159": "Ge11 2.16", "Si161": "H167 1.48, H168 1.49, H166 1.49, Si162 2.34", "Si162": "H165 1.49, H164 1.49, H163 1.49, Si161 2.34"}, "loewdin_charges_e": {"Ge11": 0.27, "Cl159": -0.21, "Si161": 0.39, "Si162": 0.39, "mean of all atoms": 0.04}, "gap_eV": {"r²SCAN+rVV10": 1.85, "HSE06-D3(BJ)": 2.31}, "dipole_e_Å": -1.33}, {"state": "saddle 1", "is": "a saddle", "energy_eV": 1.01, "lengths_Å": {"Si161–Ge11": 3.23, "Si162–Cl159": 3.63, "Si161–Si162": 2.34, "Ge11–Cl159": 2.89}, "angles_deg": {"Si162–Si161–Ge11": 118, "Cl159–Ge11–Si161": 69, "Si161–Si162–Cl159": 67, "Ge11–Cl159–Si162": 94}, "imaginary_wavenumber_per_cm": 102, "stiff_vibrations_per_cm": [1811, 2201, 2236, 2248, 2258, 2268], "bonded_neighbours_Å": {"Ge11": "H167 1.83, Si27 2.36, Si23 2.38, Ge12 2.49", "Cl159": "Si27 2.63", "Si161": "H168 1.48, H166 1.48, H167 1.56, Si162 2.34", "Si162": "H165 1.48, H163 1.48, H164 1.49, Si161 2.34"}, "loewdin_charges_e": {"Ge11": 0.24, "Cl159": -0.46, "Si161": 0.51, "Si162": 0.42, "mean of all atoms": 0.04}, "gap_eV": {"r²SCAN+rVV10": 1.44, "HSE06-D3(BJ)": 1.92}, "dipole_e_Å": -0.84, "other_bonds_since_the_reactants": "Ge11–H167 and Si27–Cl159 formed"}, {"state": "intermediate 1", "is": "a minimum", "energy_eV": 0.9, "lengths_Å": {"Si161–Ge11": 3.1, "Si162–Cl159": 3.96, "Si161–Si162": 2.34, "Ge11–Cl159": 3.28}, "other_bonds_since_the_reactants": "Ge11–H167 and Si27–Cl159 formed"}, {"state": "saddle 2", "is": "a saddle", "energy_eV": 1.87, "lengths_Å": {"Si161–Ge11": 2.83, "Si162–Cl159": 2.32, "Si161–Si162": 2.51, "Ge11–Cl159": 3.51}, "angles_deg": {"Si162–Si161–Ge11": 121, "Cl159–Ge11–Si161": 56, "Si161–Si162–Cl159": 78, "Ge11–Cl159–Si162": 104}, "imaginary_wavenumber_per_cm": 196, "stiff_vibrations_per_cm": [1656, 2086, 2156, 2162, 2178, 2188], "bonded_neighbours_Å": {"Ge11": "H167 1.74, Si23 2.39, Si27 2.39, Si161 2.83, Ge12 2.49", "Cl159": "Si162 2.32", "Si161": "H168 1.49, H166 1.49, H167 1.59, Si162 2.51, Ge11 2.83", "Si162": "H163 1.49, H165 1.49, H164 1.50, Cl159 2.32, Si161 2.51"}, "loewdin_charges_e": {"Ge11": 0.14, "Cl159": -0.37, "Si161": 0.4, "Si162": 0.57, "mean of all atoms": 0.04}, "gap_eV": {"r²SCAN+rVV10": 1.52, "HSE06-D3(BJ)": 1.97}, "dipole_e_Å": -1.12, "other_bonds_since_the_reactants": "Ge11–H167 formed"}, {"state": "the path's end", "is": "a minimum", "energy_eV": -0.58, "lengths_Å": {"Si161–Ge11": 2.38, "Si162–Cl159": 2.08, "Si161–Si162": 3.97, "Ge11–Cl159": 3.58}, "stiff_vibrations_per_cm": [2226, 2247, 2251, 2254, 2272, 2282], "bonded_neighbours_Å": {"Ge11": "Si161 2.38, Si23 2.40, Si27 2.41, Ge12 2.50", "Cl159": "Si162 2.08", "Si161": "H167 1.48, H166 1.48, H168 1.48, Ge11 2.38", "Si162": "H165 1.47, H164 1.47, H163 1.48, Cl159 2.08"}, "loewdin_charges_e": {"Ge11": -0.07, "Cl159": -0.25, "Si161": 0.46, "Si162": 0.76, "mean of all atoms": 0.04}, "gap_eV": {"r²SCAN+rVV10": 1.86, "HSE06-D3(BJ)": 2.33}, "dipole_e_Å": -0.84}, {"state": "the surface after the step", "is": "a minimum", "lengths_Å": {"Si161–Ge11": 2.39}, "stiff_vibrations_per_cm": [2237, 2258, 2262], "bonded_neighbours_Å": {"Ge11": "Si161 2.39, Si23 2.40, Si27 2.41, Ge12 2.50", "Si161": "H166 1.48, H167 1.48, H168 1.48, Ge11 2.39"}, "loewdin_charges_e": {"Ge11": -0.08, "Si161": 0.48, "mean of all atoms": 0.04}, "gap_eV": {"r²SCAN+rVV10": 1.85, "HSE06-D3(BJ)": 2.32}, "band_edges_from_the_vacuum_eV": {"r²SCAN+rVV10": {"highest_filled": -6.29, "lowest_empty": -4.44}, "HSE06-D3(BJ)": {"highest_filled": -6.62, "lowest_empty": -4.31}}, "dipole_e_Å": -1.08}, {"state": "the leaving gas", "is": "a molecule of SiH₃Cl", "lengths_Å": {"Si162–Cl159": 2.05}, "stiff_vibrations_per_cm": [2246, 2256, 2256], "bonded_neighbours_Å": {"Cl159": "Si162 2.05", "Si162": "H165 1.48, H164 1.48, H163 1.48, Cl159 2.05"}, "loewdin_charges_e": {"Cl159": -0.26, "Si162": 0.8, "mean of all atoms": 0.06}, "homo_lumo_gap_eV": {"r²SCAN+rVV10": 7.31, "HSE06-D3(BJ)": 7.88}}]}, "structures": {"about": "Positions in Å of the reacting groups and the atoms that hold them, with the vacuum along +z. The slab is periodic in its plane, so two bonded atoms may be printed a cell apart. The minima and saddles are r²SCAN+rVV10's.", "the path's start": "Ge11 8.36 7.69 14.99; Ge12 10.86 7.69 15.00; Si23 7.77 5.72 13.76; Si27 7.77 9.66 13.76; Cl159 7.58 7.71 17.00; Si161 9.00 5.89 20.07; Si162 6.67 5.78 20.19; H163 6.16 4.51 19.62; H164 6.25 5.85 21.62; H165 6.02 6.91 19.47; H166 9.58 4.85 20.95; H167 9.50 5.67 18.69; H168 9.47 7.22 20.54", "saddle 1": "Ge11 8.49 7.64 14.88; Ge12 10.98 7.67 14.94; Si23 7.77 5.69 13.74; Si27 7.67 9.64 13.92; Cl159 6.09 8.89 15.88; Si161 8.37 7.56 18.10; Si162 6.29 7.24 19.11; H163 5.60 6.10 18.47; H164 6.63 6.89 20.52; H165 5.49 8.48 19.08; H166 9.41 6.63 18.61; H167 8.23 7.11 16.61; H168 8.88 8.95 18.03", "saddle 2": "Ge11 8.46 7.64 14.94; Ge12 10.96 7.66 14.95; Si23 7.78 5.71 13.72; Si27 7.76 9.66 13.88; Cl159 5.83 9.48 16.37; Si161 8.10 8.01 17.73; Si162 5.97 8.99 18.63; H163 5.55 7.68 19.19; H164 6.92 9.69 19.56; H165 4.75 9.83 18.76; H166 9.05 6.99 18.26; H167 7.58 7.30 16.40; H168 8.95 9.11 17.18", "the path's end": "Ge11 8.38 7.64 15.14; Ge12 10.87 7.69 14.94; Si23 7.79 5.76 13.77; Si27 7.79 9.62 13.89; Cl159 5.81 9.52 16.79; Si161 8.15 7.31 17.49; Si162 5.41 9.87 18.79; H163 6.25 8.93 19.56; H164 5.78 11.27 19.09; H165 3.98 9.62 19.04; H166 9.15 6.27 17.82; H167 6.79 6.85 17.84; H168 8.49 8.58 18.16"}, "notes_on_the_results": {"doubts": ["The products apart lie below the path's end, so the surface or the molecule has rearranged, and the desorption energy is no plain binding energy."]}, "run_times": ["relaxations with the learned potential PET-MAD and D3(BJ) (160 atoms): 29 s on 8 vCPUs (AMD EPYC).", "search for the step's paths with the learned potential PET-MAD and D3(BJ) (168 atoms): 2,962 s on 16 vCPUs (Intel Xeon).", "r²SCAN+rVV10 relaxation in our DFT code, with the learned potential PET-MAD choosing the steps, 4 runs (160 to 168 atoms): 53 to 216 s each on 16 vCPUs (AMD EPYC, Intel Xeon).", "r²SCAN+rVV10 single point in our DFT code, with a search for lower electronic states, 9 runs (160 to 168 atoms): 104 to 293 s each on 16 vCPUs (AMD EPYC, Intel Xeon).", "r²SCAN+rVV10 relaxation of a molecule in our DFT code, with the learned potential PET-MAD choosing the steps, 2 runs (5 to 8 atoms): 16 to 38 s each on 8 vCPUs (AMD EPYC, Intel Xeon).", "r²SCAN+rVV10 single point of a molecule in our DFT code, with a search for lower electronic states, 4 runs (5 to 8 atoms): 19 to 71 s each on 8 vCPUs (AMD EPYC, Intel Xeon).", "r²SCAN+rVV10 search for saddles and their ends in our DFT code, with the learned potential PET-MAD choosing the steps (168 atoms): 1,381 s on 16 vCPUs (AMD EPYC).", "rev-vdW-DF2 single point of a molecule in our DFT code, with a search for lower electronic states, 2 runs (5 to 8 atoms): 11 to 43 s each on 8 vCPUs (AMD EPYC, Intel Xeon).", "RPBE single point of a molecule in our DFT code, with a search for lower electronic states, 2 runs (5 to 8 atoms): 6 to 22 s each on 8 vCPUs (AMD EPYC, Intel Xeon).", "HSE06-D3(BJ) single point of a molecule in our DFT code, with a search for lower electronic states, 2 runs (5 to 8 atoms): 13 to 45 s each on 8 vCPUs (AMD EPYC, Intel Xeon).", "ωB97M-V single point of a molecule in our DFT code, with a search for lower electronic states, 2 runs (5 to 8 atoms): 54 to 123 s each on 8 vCPUs (AMD EPYC, Intel Xeon).", "rev-vdW-DF2 single point in our DFT code, with a search for lower electronic states (160 atoms): 111 s on 16 vCPUs (AMD EPYC).", "RPBE single point in our DFT code, with a search for lower electronic states (160 atoms): 87 s on 16 vCPUs (AMD EPYC).", "HSE06-D3(BJ) single point in our DFT code, with a search for lower electronic states (160 atoms): 21 s on one H200.", "ωB97M-V single point in our DFT code, with a search for lower electronic states (160 atoms): 74 s on one H200.", "r²SCAN+rVV10 single point in our DFT code, with a search for lower electronic states (160 atoms): 1,727 s on 32 vCPUs (Intel Xeon).", "rev-vdW-DF2 single points on 5 structures in our DFT code, with a search for lower electronic states (168 atoms): 418 s on 16 vCPUs (AMD EPYC).", "RPBE single points on 5 structures in our DFT code, with a search for lower electronic states (168 atoms): 1,355 s on 16 vCPUs (Intel Xeon).", "HSE06-D3(BJ) single points on 5 structures in our DFT code, with a search for lower electronic states (168 atoms): 5,143 s on 16 vCPUs (AMD EPYC).", "a run of our DFT code that needed more memory (163 atoms): 942 s on 16 vCPUs (AMD EPYC).", "ωB97M-V single points on 5 structures in our DFT code, with a search for lower electronic states (168 atoms): 9,469 s on 32 vCPUs (Intel Xeon).", "r²SCAN+rVV10 single points on 5 structures in our DFT code, with a search for lower electronic states (168 atoms): 2,823 s on 32 vCPUs (Intel Xeon).", "r²SCAN+rVV10 force constants by finite differences in our DFT code, 6 runs (160 to 168 atoms): 524 to 4,614 s each on 16 vCPUs (AMD EPYC, Intel Xeon).", "r²SCAN+rVV10 force constants by finite differences in our DFT code, 2 runs (5 to 8 atoms): 80 to 182 s each on 8 vCPUs (AMD EPYC, Intel Xeon)."]}